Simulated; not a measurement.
{"series": "Core levels after adsorption of NMe3 on hydroxylated SiO₂", "what_changes": "its form and face", "about": "These values are gathered from the members' own records, and the series may have further members that aren't given here. A pair of members is compared in the methods that have both. The methods disagree on it if two put it in opposite orders, each by more than any stated margin, and it's otherwise too close to tell if one is within that margin. Signs are counted likewise. A percentage is null where the mean size is within the margin. Agreement between methods doesn't show that they're right.", "quantities": [{"quantity": "N 1s binding energy from the clean face's vacuum level, in eV", "methods_and_checks": ["Plane-wave PAW DFT in VASP 6.6.1, as the difference of total energies with and without a core hole, corrected on a surface for the hole's periodic images. Each functional takes the same structure, which r²SCAN+rVV10 in our DFT code relaxed, mostly from a learned potential's proposal. Each element's binding energies are tied to one measured line, so the functionals' agreement on their size shows little, and it's their changes between members that test them. The runs have a frozen core, and on our test molecules r²SCAN's 2p shifts of Al, Si, P and S were on average 6 to 7% larger than all-electron PySCF's, by up to 0.6 eV, and some metals' were off by as large a share or more. A small shift whose initial- and final-state parts nearly cancel can be off by a larger one. A member with unlike atoms of an element gives the sort that its note names. Unless the quantity names an element, that atom can be of another element from one member to the next, as the one that binds comes first. Outside metals each face has its own zero, its vacuum level, so a change of binding energy between faces includes that of their potentials, and spectra wouldn't show it as it stands. Members can differ in their site and coverage, and their own records have the known errors."], "members": [{"member": "α-cristobalite SiO₂(101) with 4.9 single silanols per nm²", "note": "1s of N in NMe3 (which has no bond to the surface), bonded to 3 C; its sort is unchecked against measurements", "r²SCAN": 405.62, "HSE06": 405.64, "PBEsol": 405.75}, {"member": "amorphous SiO₂ with 4.1 OH per nm²", "note": "1s of N in NMe3 (which has no bond to the surface), bonded to 3 C; its sort is unchecked against measurements", "r²SCAN": 405.9, "HSE06": 405.96, "PBEsol": 406.04}], "agreement": {"margin": 0.1, "all methods": {"on_each_member's_sign": {"agree": 2, "disagree": 0}, "on_each_pair's_order": {"agree": 1, "disagree": 0}}, "HSE06 against r²SCAN": {"on_each_member's_sign": {"agree": 2, "disagree": 0}, "on_each_pair's_order": {"agree": 1, "disagree": 0}, "mean_difference": 0.04, "mean_absolute_difference_as_percent_of_the_mean_size": 0.0, "mean_absolute_difference_in_changes_between_members_as_percent_of_their_mean_size": 14.3}, "PBEsol against r²SCAN": {"on_each_member's_sign": {"agree": 2, "disagree": 0}, "on_each_pair's_order": {"agree": 1, "disagree": 0}, "mean_difference": 0.135, "mean_absolute_difference_as_percent_of_the_mean_size": 0.0, "mean_absolute_difference_in_changes_between_members_as_percent_of_their_mean_size": 3.6}}}, {"quantity": "shift from free NMe3's N bonded to 3 C, in eV", "methods_and_checks": ["Plane-wave PAW DFT in VASP 6.6.1, as the difference of total energies with and without a core hole, corrected on a surface for the hole's periodic images. Each functional takes the same structure, which r²SCAN+rVV10 in our DFT code relaxed, mostly from a learned potential's proposal. Each element's binding energies are tied to one measured line, so the functionals' agreement on their size shows little, and it's their changes between members that test them. The runs have a frozen core, and on our test molecules r²SCAN's 2p shifts of Al, Si, P and S were on average 6 to 7% larger than all-electron PySCF's, by up to 0.6 eV, and some metals' were off by as large a share or more. A small shift whose initial- and final-state parts nearly cancel can be off by a larger one. A member with unlike atoms of an element gives the sort that its note names. Unless the quantity names an element, that atom can be of another element from one member to the next, as the one that binds comes first. Outside metals each face has its own zero, its vacuum level, so a change of binding energy between faces includes that of their potentials, and spectra wouldn't show it as it stands. Members can differ in their site and coverage, and their own records have the known errors."], "members": [{"member": "α-cristobalite SiO₂(101) with 4.9 single silanols per nm²", "note": "1s of N in NMe3 (which has no bond to the surface), bonded to 3 C; counted from free NMe3's N bonded to 3 C; its sort is unchecked against measurements", "r²SCAN": 0.86, "HSE06": 0.86, "PBEsol": 0.84}, {"member": "amorphous SiO₂ with 4.1 OH per nm²", "note": "1s of N in NMe3 (which has no bond to the surface), bonded to 3 C; counted from free NMe3's N bonded to 3 C; its sort is unchecked against measurements", "r²SCAN": 1.15, "HSE06": 1.18, "PBEsol": 1.13}], "agreement": {"margin": 0.1, "all methods": {"on_each_member's_sign": {"agree": 2, "disagree": 0}, "on_each_pair's_order": {"agree": 1, "disagree": 0}}, "HSE06 against r²SCAN": {"on_each_member's_sign": {"agree": 2, "disagree": 0}, "on_each_pair's_order": {"agree": 1, "disagree": 0}, "mean_difference": 0.015, "mean_absolute_difference_as_percent_of_the_mean_size": 1.5, "mean_absolute_difference_in_changes_between_members_as_percent_of_their_mean_size": 10.3}, "PBEsol against r²SCAN": {"on_each_member's_sign": {"agree": 2, "disagree": 0}, "on_each_pair's_order": {"agree": 1, "disagree": 0}, "mean_difference": -0.02, "mean_absolute_difference_as_percent_of_the_mean_size": 2.0, "mean_absolute_difference_in_changes_between_members_as_percent_of_their_mean_size": 0.0}}}, {"quantity": "C 1s binding energy from the clean face's vacuum level, in eV", "methods_and_checks": ["Plane-wave PAW DFT in VASP 6.6.1, as the difference of total energies with and without a core hole, corrected on a surface for the hole's periodic images. Each functional takes the same structure, which r²SCAN+rVV10 in our DFT code relaxed, mostly from a learned potential's proposal. Each element's binding energies are tied to one measured line, so the functionals' agreement on their size shows little, and it's their changes between members that test them. The runs have a frozen core, and on our test molecules r²SCAN's 2p shifts of Al, Si, P and S were on average 6 to 7% larger than all-electron PySCF's, by up to 0.6 eV, and some metals' were off by as large a share or more. A small shift whose initial- and final-state parts nearly cancel can be off by a larger one. A member with unlike atoms of an element gives the sort that its note names. Unless the quantity names an element, that atom can be of another element from one member to the next, as the one that binds comes first. Outside metals each face has its own zero, its vacuum level, so a change of binding energy between faces includes that of their potentials, and spectra wouldn't show it as it stands. Members can differ in their site and coverage, and their own records have the known errors."], "members": [{"member": "α-cristobalite SiO₂(101) with 4.9 single silanols per nm²", "note": "1s of C in NMe3 (which has no bond to the surface), bonded to 3 H and N; its sort is unchecked against measurements", "r²SCAN": 291.6, "HSE06": 291.61, "PBEsol": 291.55}, {"member": "amorphous SiO₂ with 4.1 OH per nm²", "note": "1s of C in NMe3 (which has no bond to the surface), bonded to 3 H and N; its sort is unchecked against measurements", "r²SCAN": 291.85, "HSE06": 291.87, "PBEsol": 291.81}], "agreement": {"margin": 0.1, "all methods": {"on_each_member's_sign": {"agree": 2, "disagree": 0}, "on_each_pair's_order": {"agree": 1, "disagree": 0}}, "HSE06 against r²SCAN": {"on_each_member's_sign": {"agree": 2, "disagree": 0}, "on_each_pair's_order": {"agree": 1, "disagree": 0}, "mean_difference": 0.015, "mean_absolute_difference_as_percent_of_the_mean_size": 0.0, "mean_absolute_difference_in_changes_between_members_as_percent_of_their_mean_size": 4.0}, "PBEsol against r²SCAN": {"on_each_member's_sign": {"agree": 2, "disagree": 0}, "on_each_pair's_order": {"agree": 1, "disagree": 0}, "mean_difference": -0.045, "mean_absolute_difference_as_percent_of_the_mean_size": 0.0, "mean_absolute_difference_in_changes_between_members_as_percent_of_their_mean_size": 4.0}}}, {"quantity": "shift from free NMe3's C bonded to 3 H and N, in eV", "methods_and_checks": ["Plane-wave PAW DFT in VASP 6.6.1, as the difference of total energies with and without a core hole, corrected on a surface for the hole's periodic images. Each functional takes the same structure, which r²SCAN+rVV10 in our DFT code relaxed, mostly from a learned potential's proposal. Each element's binding energies are tied to one measured line, so the functionals' agreement on their size shows little, and it's their changes between members that test them. The runs have a frozen core, and on our test molecules r²SCAN's 2p shifts of Al, Si, P and S were on average 6 to 7% larger than all-electron PySCF's, by up to 0.6 eV, and some metals' were off by as large a share or more. A small shift whose initial- and final-state parts nearly cancel can be off by a larger one. A member with unlike atoms of an element gives the sort that its note names. Unless the quantity names an element, that atom can be of another element from one member to the next, as the one that binds comes first. Outside metals each face has its own zero, its vacuum level, so a change of binding energy between faces includes that of their potentials, and spectra wouldn't show it as it stands. Members can differ in their site and coverage, and their own records have the known errors."], "members": [{"member": "α-cristobalite SiO₂(101) with 4.9 single silanols per nm²", "note": "1s of C in NMe3 (which has no bond to the surface), bonded to 3 H and N; counted from free NMe3's C bonded to 3 H and N; its sort is unchecked against measurements", "r²SCAN": 0.33, "HSE06": 0.33, "PBEsol": 0.27}, {"member": "amorphous SiO₂ with 4.1 OH per nm²", "note": "1s of C in NMe3 (which has no bond to the surface), bonded to 3 H and N; counted from free NMe3's C bonded to 3 H and N; its sort is unchecked against measurements", "r²SCAN": 0.58, "HSE06": 0.58, "PBEsol": 0.53}], "agreement": {"margin": 0.1, "all methods": {"on_each_member's_sign": {"agree": 2, "disagree": 0}, "on_each_pair's_order": {"agree": 1, "disagree": 0}}, "HSE06 against r²SCAN": {"on_each_member's_sign": {"agree": 2, "disagree": 0}, "on_each_pair's_order": {"agree": 1, "disagree": 0}, "mean_difference": 0.0, "mean_absolute_difference_as_percent_of_the_mean_size": 0.0, "mean_absolute_difference_in_changes_between_members_as_percent_of_their_mean_size": 0.0}, "PBEsol against r²SCAN": {"on_each_member's_sign": {"agree": 2, "disagree": 0}, "on_each_pair's_order": {"agree": 1, "disagree": 0}, "mean_difference": -0.055, "mean_absolute_difference_as_percent_of_the_mean_size": 12.1, "mean_absolute_difference_in_changes_between_members_as_percent_of_their_mean_size": 4.0}}}]}